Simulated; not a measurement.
{"formula": "ThSe3", "space_group": "P2_1/m", "property": "Seebeck coefficient against doping and temperature", "of": {"carriers": "holes"}, "method": {"name": "Boltzmann equation at a constant relaxation time, on r²SCAN's bands with spin–orbit coupling and without rVV10", "program": "The DFT code and BoltzTraP2 26.3.1", "known_error": "In our only tests with gaps over 1 eV in r²SCAN, on three oxides and TiCoSb, whose gaps reach 2.2 eV, it fell short of all 14 measured coefficients, typically by a third. Our checks add no k-points between the lines that a note describes, so a value can occasionally be off by several times what they show, above all where many bands cross near an edge, as in a supercell."}, "notes": ["Each mass is that of one parabolic band with as many holes and the same conductivity or Seebeck coefficient.", "While one sign of carrier conducts, the coefficient depends on how the relaxation time changes with energy, and not on its length. The second set of values has scattering in proportion to the density of states, which in doped crystals missed measurements by more, nearly always falling short, and sometimes had the wrong sign.", "Doping only moves the Fermi level in the static crystal's bands, which is crude at 10²¹ per cm³. Phonon drag and polarons are left out, and whether the crystal can be so doped or so heated isn't calculated.", "The remaining notes are on the crystal's structure and ground state.", "The gap in r²SCAN+rVV10 is typically 20 to 30% too narrow, by our tests."], "caution": "Some of these results are doubtful; see the notes after them.", "values": {"net_doping_per_cm3": [1e+18, 1e+19, 1e+20, 1e+21], "seebeck_coefficient_microvolt_per_K": {"300 K": [659, 461, 265, 93], "600 K": [738, 540, 342, 154], "900 K": [736, 580, 382, 188]}, "seebeck_coefficient_with_scattering_by_density_of_states_microvolt_per_K": {"300 K": [614, 416, 220, 69], "600 K": [709, 511, 315, 139], "900 K": [612, 558, 363, 173]}, "seebeck_coefficient_by_axis_microvolt_per_K": {"best conducting": {"300 K": [643, 445, 248, 72], "600 K": [717, 519, 321, 175], "900 K": [671, 600, 402, 206]}, "second": {"300 K": [676, 478, 283, 116], "600 K": [761, 563, 366, 133], "900 K": [797, 558, 361, 167]}, "third": {"300 K": [734, 535, 334, 103], "600 K": [748, 549, 349, 140], "900 K": [775, 584, 386, 189]}}, "conductivity_over_relaxation_time_1e18_per_ohm_m_s": {"300 K": [0.013, 0.13, 1.3, 9.3], "600 K": [0.0093, 0.093, 0.91, 7.8], "900 K": [0.0079, 0.077, 0.76, 6.9]}, "conductivity_over_relaxation_time_by_axis_1e18_per_ohm_m_s": {"best conducting": {"300 K": [0.024, 0.24, 2.3, 14], "600 K": [0.014, 0.14, 1.4, 11], "900 K": [0.011, 0.11, 1.1, 10]}, "second": {"300 K": [0.015, 0.14, 1.4, 12], "600 K": [0.012, 0.12, 1.2, 11], "900 K": [0.011, 0.11, 1.0, 9.0]}, "third": {"300 K": [0.0018, 0.018, 0.19, 2.1], "600 K": [0.0017, 0.017, 0.17, 1.5], "900 K": [0.0014, 0.014, 0.14, 1.3]}}, "undoped_seebeck_coefficient_microvolt_per_K": {"900 K": -701}, "undoped_seebeck_coefficient_with_scattering_by_density_of_states_microvolt_per_K": {"900 K": -837}, "undoped_seebeck_coefficient_by_axis_microvolt_per_K": {"best conducting": {"900 K": -825}, "second": {"900 K": 635}, "third": {"900 K": 70}}, "undoped_conductivity_over_relaxation_time_1e18_per_ohm_m_s": {"900 K": 0.0034}, "undoped_conductivity_over_relaxation_time_by_axis_1e18_per_ohm_m_s": {"best conducting": {"900 K": 0.0094}, "second": {"900 K": 0.00078}, "third": {"900 K": 0.00017}}, "undoped_carriers_of_each_sign_per_cm3": {"900 K": 5.6e+16}, "fermi_level_below_the_valence_band_top_eV": {"300 K": [-0.14, -0.08, -0.02, 0.06], "600 K": [-0.34, -0.22, -0.1, 0.04], "900 K": [-0.56, -0.38, -0.2, 0.0]}, "conductivity_mass_in_electron_masses": {"300 K": [2.1, 2.1, 2.2, 3.0], "600 K": [3.0, 3.0, 3.1, 3.6], "900 K": [3.7, 3.7, 3.7, 4.1]}, "seebeck_mass_in_electron_masses": {"300 K": [3.6, 3.6, 3.6, 3.3], "600 K": [3.3, 3.3, 3.3, 3.2], "900 K": [3.0, 3.0, 3.0, 2.9]}, "highest_power_factor_over_relaxation_time_1e10_W_per_m_K2_s": {"300 K": 11, "600 K": 19, "900 K": 24}, "doping_at_that_power_factor_per_cm3": {"300 K": 3e+20, "600 K": 7e+20, "900 K": 1e+21}, "seebeck_coefficient_at_that_power_factor_microvolt_per_K": {"300 K": 176, "600 K": 177, "900 K": 188}, "gap_of_these_bands_eV": 1.44}, "structure": {"cell": {"a": 5.746, "b": 4.239, "c": 9.624, "beta": 97.33}, "sites": [["Th", "2e", 0.2161, 0.25, 0.3412], ["Se", "2e", 0.0355, 0.25, 0.8334], ["Se", "2e", 0.6255, 0.25, 0.8437], ["Se", "2e", 0.736, 0.25, 0.4388]], "relaxed_in": "r²SCAN+rVV10", "starting_structure": "a calculated one from the Materials Project"}, "ground_state": {"method": "r²SCAN+rVV10", "program": "dft", "energy_above_hull_meV_per_atom": 6, "magnetic_order": "none"}, "notes_on_the_results": {"notes": ["The undoped crystal's own electrons and holes change the coefficient by 10 μV/K or more up to 10¹⁸ per cm³ at 900 K, and the second set's often at heavier doping and lower temperature too. Those values hang on the gap, and on giving electrons and holes the same relaxation time. r²SCAN usually makes a gap too narrow. HSE06 gives these bands a gap of 2.04 eV.", "The bands have a gap of 1.44 eV, against a gap of 1.50 eV without spin–orbit coupling. r²SCAN puts empty f bands too low and filled ones too high, so these results would be unreliable if the narrow f bands of Th lay near a band edge, which this calculation doesn't tell.", "Within 0.3 eV of their top, the valence bands have maxima at a point near k = (0, 0.13, 0) (2 valleys), at the zone-boundary point k = (0.5, 0, 0) (one valley, 0.04 eV lower) and at the zone-boundary point k = (0, 0, 0.5) (one valley, 0.14 eV lower). Here k is in the reciprocal axes of the conventional cell. Valleys with a barrier of under 15 meV between them count as one. Where two bands cross, the interpolation can make the crossing look like a valley.", "The sums count the calculated bands' states within 1.2 eV of the band edges, with BoltzTraP2's limit on the Fermi function's argument (fd._FD_XMAX) set to 60. For the second set, our script finds the mean squared velocity at each energy in bins of 0.005 meV, on up to eight randomly shifted k-meshes.", "BoltzTraP2 interpolated the bands from 1,156 k-points that symmetry leaves distinct, and misses further points near the edges by about 1 meV. The crystal's lattice planes lie up to 9.5 Å apart, so each k-point near a band edge was put on a line of 12 across the zone, at right angles to those planes. As a check, the sums were repeated with lines of half as many, and with a Fourier series that is smoother from one line to the next, each time with other random shifts. That changes the given tables of Seebeck coefficients and conductivities by 2% or less, with a coefficient's size taken as at least 86 μV/K and at most 500.", "The undoped values hang on the gap, and the coefficient above all on the assumption that electrons and holes have the same relaxation time. At 900 K they hold only for a perfect crystal, since a real one's defects can outnumber so few carriers. At 300 and 600 K so few carriers cross the gap that they aren't given.", "The values without an axis are for grains of all orientations side by side. In so low a symmetry the axes are the conductivity's principal ones, which are found anew at each doping and temperature. It can conduct under 5% as well along the third as it does at best, so the coefficient there is of little use, and a few carriers of the other sign can set it.", "The highest power factor is sought among the dopings of 10¹⁷ to 10²¹ per cm³ that give the coefficient the carriers' own sign, and leave the Fermi level within 0.5 eV of the gap. At 900 K it is still rising at one of those limits."]}, "run_times": {"this_property": ["r²SCAN single point, 2 runs (8 atoms): 11 s (48 k-points) and 18 s (180 k-points) on 4 vCPUs (AMD EPYC).", "r²SCAN single point with band energies, 3 runs (8 atoms, 48 k-points): from 11 s (bands at 15 k-points) to 21 s (bands at 104 k-points) on 4 vCPUs (AMD EPYC), summing to 48 s.", "r²SCAN+SOC single point with band energies, 4 runs (8 atoms, 48 k-points): from 16 s (bands at 32 k-points) to 60 s (bands at 259 k-points) on 16 vCPUs (AMD EPYC), summing to 2.4 min.", "r²SCAN+SOC single point with band energies, 3 runs (8 atoms, 48 k-points, bands at 199 k-points): 5.5 to 6.9 min each on 4 vCPUs (Intel Xeon), summing to 19 min.", "BoltzTraP2, band interpolation and Boltzmann transport, 3 runs (8 atoms, 11 bands): from 28 s to 60 s (both of those: 1,156 irreducible k-points) on 4 vCPUs (Intel Xeon), summing to 2.2 min.", "BoltzTraP2, band interpolation and search for valleys (8 atoms, 11 bands, 565 irreducible k-points): 19 s on 4 vCPUs (AMD EPYC).", "Together these used 2.1 vCPU-hours."]}}